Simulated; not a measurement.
{"formula": "ScCrAl5", "space_group": "P4/mmm", "property": "optical response and colour of a metal", "method": {"name": "r²SCAN", "program": "dft", "known_error": "In our tests on 21 metals, its reflectance near 633 nm missed the measured one by 4 percentage points in the median, but by 19 to 28 in copper, TiN and AuAl₂, and in an earlier test by 38 in VN."}, "notes": ["The spectrum is that of independent particles, without local fields or spin–orbit coupling. The free electrons' damping isn't calculated, but taken as 0.1 eV. The transitions between bands are smeared by 0.1 eV, and their lifetimes, which would smooth peaks and dips, are left out.", "A reflectance is a flat surface's at normal incidence, and the colour is that of its mirror reflection in daylight. They and ε are means over polarisations. The film is free-standing and has that mean ε, and the sunlight is AM1.5G. The sphere is far smaller than the wavelength, and a value for a range is a mean over photon energy.", "These are the figures of the magnetic order that is given, and can change much with that order. The plasma energy and colour can be far off if the moments are false.", "The lowest plasmon is taken as the first energy at which ε₁ rises through zero with an ε₂ under 2, or under 5 if that zero is sharp. The strongest peak of energy loss can lie far higher. Over 8 eV ε₁ often grazes zero, so the plasmon can be many eV wide, and another zero could have counted. Its energy hasn't been tested against measurement.", "The remaining notes are on the crystal's structure and ground state.", "r²SCAN puts the magnetic metals Cr, Fe and Co too low in energy beside many of their compounds, so one that has been made can seem unstable, most of all where that element is among its competing phases.", "r²SCAN can give a metal moments that are too large, or that the real one lacks, and can choose the wrong order."], "caution": "The crystal's structure or ground state is in some doubt; see the notes after the results.", "values": {"unscreened_plasma_energy_of_free_electrons_eV": 3.47, "least_unscreened_plasma_energy_over_polarisations_eV": 1.95, "polarisation_of_plasmon_and_onset": "across c", "lowest_plasmon_eV": 15.76, "interband_onset_eV": null, "reflectance_percent": {"450 nm": 52, "550 nm": 60, "633 nm": 67, "650 nm": 66}, "permittivity_at_633_nm": {"ε1": -5.3, "ε2": 26}, "interband_ε2": {"0.5 eV": 11, "0.75 eV": 20, "1 eV": 30, "1.25 eV": 42, "1.5 eV": 52, "2 eV": 25, "3 eV": 14, "5 eV": 9.8}, "plasmonic_quality_−ε1/ε2_at_633_nm": 0.2, "colour_CIELAB": {"L*": 82, "a*": 3, "b*": 7, "C*": 8}, "sunlight_absorbed_by_an_opaque_piece_percent": 41, "daylight_through_a_10_nm_film_percent": 21, "width_of_hyperbolic_range_eV": 0.2, "absorption_of_a_small_sphere_in_water_um2_per_um3": {"400 to 700 nm": 14, "700 to 1350 nm": 3.2}, "mean_interband_ε2_from_800_to_2500_nm": 32}, "structure": {"cell": {"a": 4.289, "c": 6.613}, "sites": [["Sc", "1a", 0, 0, 0], ["Cr", "1b", 0, 0, 0.5], ["Al", "1c", 0.5, 0.5, 0], ["Al", "4i", 0, 0.5, 0.2919]], "relaxed_in": "r²SCAN", "starting_structure": "a calculated one from the Alexandria database"}, "ground_state": {"method": "r²SCAN", "program": "dft", "energy_above_hull_meV_per_atom": 109, "magnetic_order": "antiferromagnetic"}, "notes_on_the_results": {"notes": ["The free electrons' plasma energy is 3.47 eV (4.0 across c and 1.9 along c). The plasmon is given for light polarised across c, where the crystal conducts best. That polarisation's ε₁ first rises through zero at 0.69 eV, but with an ε₂ of 20 that is too damped to count as a plasmon. The lowest zero that is sharp, or has little loss, is the plasmon at 15.76 eV.", "Up to 8 eV, the mean ε₂ of the transitions between bands has a local peak of 52 at 1.5 eV. For light polarised across c, the ε₂ of the transitions between bands is already over 1 at 0.3 eV, the lowest energy that is looked at, so no onset is given. A clear window, in which it stays under 1 just above the plasmon, is looked for only where the plasmon lies under 5 eV.", "At 633 nm, by axis, ε is 3.7 + 32i across c and −23 + 15i along c. Depending on the polarisation, it reflects 59% across c and 81% along c, a contrast of 22 points.", "The absorption of a small sphere of it in water has no strong, clear peak between 0.5 and 5 eV, but rises to 54 μm² per μm³ by 5 eV. The sphere's plasmon needs ε₁ near −3.5 and a small ε₂.", "From 0.35 eV to 0.55 eV the crystal is hyperbolic: ε₁ is negative for one polarisation and positive for another, and in both larger in size than ε₂. The loss matters least at 0.41 eV, where ε is −68 + 33i across c and 32 + 15i along c. Its lower end is set by the positive ε₁, and just beyond it ε is 19 + 19i along c. Its upper end is set by the negative ε₁, and just beyond it ε is −20 + 20i across c.", "The remaining notes are on the crystal's structure and ground state.", "Against the structure on which the magnetic orders were first compared, the lowest one's relaxation strains the crystal by up to 2.3%."]}, "run_times": {"this_property": ["r²SCAN single point with independent-particle optics (14 atoms, 392 k-points, 134 bands, k·p interpolation between the k-points, spin-polarised): 44 s on 16 vCPUs (AMD EPYC)."]}}